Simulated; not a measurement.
{"formula": "GaSe2", "space_group": "P1", "property": "Bader charges", "method": {"name": "r²SCAN+rVV10, with Bader's analysis of the density", "program": "our DFT code", "known_error": "In our tests on over 100 crystals, our DFT code's and VASP's mean charges of an element differed by 0.01 e in the median, and by about 0.3 e at most, in perchlorates, where our DFT code's match a calculation with all the electrons."}, "notes": ["Sites are numbered by element in the order of the structure's list, and are given only where an element's atoms differ by 0.05 e or more.", "A Bader charge is not an oxidation state: in a salt it's usually smaller, and in an alloy it also counts how the atoms share the space.", "Our own script averages the atoms' charges, and gives any maximum of the density on a bond between two like atoms of a non-metal or metalloid to those atoms.", "The remaining notes are on the crystal's structure and ground state.", "The gap in r²SCAN+rVV10 is typically 20 to 30% too narrow, by our tests."], "values": {"mean_charges_e": {"Ga": 1.07, "Se": -0.54}, "charges_of_unlike_sites_e": {"Se1": -0.72, "Se2": -0.72, "Se3": -0.35, "Se4": -0.36}, "mean_basin_volumes_Å3": {"Ga": 13.8, "Se": 31.1}}, "structure": {"cell": {"a": 3.733, "b": 5.963, "c": 7.395, "alpha": 74.61, "beta": 85.12, "gamma": 73.46}, "sites": [["Ga", "1a", 0, 0, 0], ["Ga", "1a", 0.4042, 0.018, 0.3603], ["Se", "1a", 0.03, 0.7507, 0.335], ["Se", "1a", 0.2912, 0.2963, 0.054], ["Se", "1a", 0.3507, 0.1966, 0.6148], ["Se", "1a", 0.6562, 0.8239, 0.8303]], "relaxed_in": "r²SCAN+rVV10", "starting_structure": "a calculated one from the Alexandria database"}, "ground_state": {"method": "r²SCAN+rVV10", "program": "our DFT code", "energy_above_hull_meV_per_atom": 118, "magnetic_order": "none"}, "run_times": {"this_property": ["Our DFT code, r²SCAN+rVV10 single point with Bader charges (6 atoms, 300 k-points): 17 s on 16 vCPUs (AMD EPYC)."]}}